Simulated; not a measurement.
{"formula": "BaPdPbSn2", "space_group": "I4mm", "property": "band gap", "method": {"name": "HSE06, without phonons or spin–orbit coupling", "program": "dft", "known_error": "In our tests HSE06 closed several narrow gaps, of up to 0.3 eV, and an optical one of 0.75 eV. A zero can also be false where the real crystal has a lower symmetry."}, "values": {"band_gap_eV": 0.0, "band_gap_with_spin_orbit_eV": null}, "structure": {"cell": {"a": 4.983, "c": 11.37}, "sites": [["Ba", "2a", 0, 0, 0], ["Pd", "2a", 0, 0, 0.3427], ["Pb", "2a", 0, 0, 0.5849], ["Sn", "4b", 0, 0.5, 0.2523]], "relaxed_in": "r²SCAN", "starting_structure": "a calculated one from the Open Quantum Materials Database"}, "ground_state": {"method": "r²SCAN", "program": "dft", "energy_above_hull_meV_per_atom": 12, "band_gap_eV": 0.0, "band_gap_with_spin_orbit_eV": 0.0, "magnetic_order": "none"}, "notes_on_the_results": {"notes": ["HSE06 with spin–orbit coupling wasn't run, since so plain a metal would have no gap with it either."]}, "run_times": {"this_property": ["HSE06 single point with band energies (5 atoms, 147 k-points, bands at 7 k-points): 13 s on 16 vCPUs (AMD EPYC)."]}}